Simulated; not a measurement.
{"formula": "Be2TeSe", "space_group": "I-42d", "property": "point defect", "of": {"defect": "interstitial H"}, "method": {"name": "DD-RSH-CAM supercell at one k-point, with the atoms held where r²SCAN left them after a search in PBEsol, and corrected for its size", "program": "VASP 6.6.1, with our DFT code for the band gap and the permittivities, and pydefect 0.10.1 for the correction", "known_error": "Hydrogen's levels were 0.13 eV from measured ones on average in eight semiconductors."}, "notes": ["Charges from +1 to −1 were calculated, in a supercell of 48 atoms whose images lie 10.1 Å apart. There, at one mean-value k-point, away from Γ, VASP relaxed eleven defect structures with PBEsol, and then, with r²SCAN, the best at each charge that the defect held. A relaxation stops, often at its first step in the second functional, once it is predicted to gain under 4 meV more in the first or 8 meV in the second, and that gain is counted. One that runs out of steps may have up to 50 meV left. The size correction (after Kumagai and Oba) uses a static permittivity of 8.0.", "VASP then ran DD-RSH-CAM on four of the defect's structures and on the perfect cell, with the atoms held. Those are the states that were stable in r²SCAN or might become so, and the hybrid hasn't tested any other charge. The valence-band top is the perfect cell's highest level, moved by r²SCAN's step from its k-point to the true top, and the gap of 3.3 eV is DD-RSH-CAM's by our DFT code. These values leave out spin–orbit coupling, which narrows the ground state's gap by 0.19 eV. DD-RSH-CAM's share of exact exchange falls from 100% at short range to 16% at long range, which is the inverse of the crystal's electronic permittivity, and is half way between at 0.4 Å.", "Only its likeliest places were calculated, so a lower one may have been missed. Only the nearest neighbours are listed, so longer bonds may be left out.", "The remaining notes are on the crystal's structure and ground state.", "The gap in r²SCAN is typically 20 to 30% too narrow, by our tests.", "With spin–orbit coupling a gap in r²SCAN is usually too narrow, so it needn't be nearer the real one than the gap without."], "structure": {"cell": {"a": 5.412, "c": 10.811}, "sites": [["Be", "8d", 0.2779, 0.25, 0.125], ["Te", "4a", 0, 0, 0], ["Se", "4b", 0, 0, 0.5]], "relaxed_in": "r²SCAN", "starting_structure": "a calculated one from the Alexandria database"}, "values": {"host_band_gap_eV": 3.27, "stable_charges": [1, -1], "transition_levels": [{"charges": "+1/-1", "above_valence_band_eV": 1.33, "below_conduction_band_eV": 1.95}]}, "ground_state": {"method": "r²SCAN", "program": "our DFT code", "energy_above_hull_meV_per_atom": 28, "magnetic_order": "none"}, "notes_on_the_results": {"notes": ["As the Fermi level rises through the gap, the defect's charge goes from +1 to −1. (+1/−1) lies 1.33 eV above the valence-band top and 1.95 eV below the conduction-band bottom. It takes more than one electron at once (negative U), and there the charge 0 lies 0.55 eV higher.", "Counting from the valence-band top, the study from r²SCAN's energies, in HSE06's gap of 3.0 eV, has (+1/−1) at 1.11 eV. That puts (+1/−1) 1.84 eV below HSE06's conduction-band bottom.", "At a charge of +1, it has 1 Be at 1.67 Å and 1 Te at 1.71 Å. At a charge of −1, it has 2 Be at 1.43 Å."]}, "run_times": {"this_property": ["Our DFT code, r²SCAN DFPT permittivity and Born charges with their ground state (8 atoms, 5×5×5 k-mesh, further k-points of its own for the field's response): 13 s on 16 vCPUs (AMD EPYC).", "Our DFT code, RPA@r²SCAN dielectric matrix at one q-point with its ground state (8 atoms, 4 k-points, 661 empty bands, 150 eV screening cutoff): 12 s on 16 vCPUs (AMD EPYC).", "Our DFT code, DD-RSH-CAM single point (8 atoms, 75 k-points): 25 s on 16 vCPUs (AMD EPYC).", "Our DFT code, DD-RSH-CAM's screened stand-in single point with band energies (8 atoms, 75 k-points, bands at 1 k-point): 36 s on 16 vCPUs (AMD EPYC).", "Our DFT code, r²SCAN single point (8 atoms, 75 k-points): 6 s on 4 vCPUs (Intel Xeon Platinum 8375C).", "Our DFT code, HSE06 single point with band energies (8 atoms, 75 k-points, bands at 1 k-point): 41 s on 16 vCPUs (AMD EPYC).", "Our DFT code, r²SCAN single point with band energies (8 atoms, 147 k-points, bands at 4 k-points): 9 s on 4 vCPUs (AMD EPYC).", "Our DFT code, r²SCAN DFPT Γ-point phonons, permittivity and Born charges with their ground state (8 atoms, 5×5×5 k-mesh, further k-points of its own for the field's response): 16 s on 16 vCPUs (AMD EPYC).", "pydefect, finite-size charge corrections, 22 runs: 2 to 4 s each on 4 vCPUs (AMD EPYC), summing to 56 s.", "Its runs, timed or not, include those on the perfect crystal, and the semilocal search for the defect's structures."]}}